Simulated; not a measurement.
{"formula": "BaSr4Mg", "space_group": "P4/mmm", "property": "magnetic moments under pressure", "method": {"name": "r²SCAN, from cells of slightly less and more volume with the shape and atoms relaxed, at 0 K", "program": "dft", "known_error": "In our tests of r²SCAN on three strongly magnetic metals, the net moment's fall with pressure was within 12% of the measured one in two of them, but three times too small in YFe₂, and in 29 crystals whose d ln m/d ln V was 1 or more, another meta-GGA found no magnetic order in half, and typically differed by a factor of two in the rest."}, "caution": "The crystal's structure or ground state is in some doubt; see the notes after the results.", "structure": {"cell": {"a": 4.242, "c": 17.304}, "sites": [["Ba", "1a", 0, 0, 0], ["Sr", "2g", 0, 0, 0.3809], ["Sr", "2h", 0.5, 0.5, 0.195], ["Mg", "1d", 0.5, 0.5, 0.5]], "relaxed_in": "r²SCAN", "starting_structure": "a calculated one from the Alexandria database"}, "values": {"log_moment_slope_with_log_volume": -0.08, "hydrostatic_bulk_modulus_GPa": 12.9}, "ground_state": {"method": "r²SCAN", "program": "dft", "energy_above_hull_meV_per_atom": 21, "magnetic_order": "ferrimagnetic", "kind_of_order_is_decided_in_this_method": false}, "notes_on_the_results": {"notes": ["With 2% less and more volume (steps of 0.02 in ln V), and the shape and atoms relaxed, in the same magnetic order, the pressure changes by +0.27 and −0.25 GPa, which is a bulk modulus of 12.9 GPa. Each 1% of volume changes a by 0.36% and c by 0.28%.", "The integral of the spin density's size, which is 0.41 μB per atom, changes by +0.14% when squeezed and by −0.18% when stretched, so d ln m/d ln V is −0.08. The net moment changes by −0.020 and +0.020 μB per formula unit.", "The remaining notes are on the crystal's structure and ground state.", "DFT often gives a metal weak moments that the real one lacks, so this one's may not be real."]}, "run_times": {"this_property": ["r²SCAN relaxation in a fixed cell, 6 runs (6 atoms, 288 k-points, spin-polarised): from 24 s (2 steps) to 58 s (3 steps) on 16 vCPUs (AMD EPYC), summing to 3.2 min."]}}